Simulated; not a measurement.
{"formula": "CdBeS2", "space_group": "I-42d", "property": "lattice thermal conductivity", "of": {"temperature_K": 600}, "method": {"name": "the phonons' Boltzmann equation with three-phonon, four-phonon and isotope scattering, and wave-like tunnelling between branches, on forces from r²SCAN", "program": "The DFT code, phono3py 4.13 and FourPhonon 1.3, with our own scripts for the force constants", "known_error": "In our test of r²SCAN near 300 K on 44 crystals that are bonded in three dimensions, it lay typically 13% above single crystals' measured values and 50% above polycrystals', and one in ten was off by a factor of 2."}, "notes": ["Cd and Be are ordered here on sites with like surroundings, over which a real sample may mix them at random. The conductivity is the ordered model's. Scattering by disorder is left out, so the disordered alloy's may be several times lower, above all where it mixes unlike masses.", "The conductivity is a mean over directions, for the perfect lattice as it is at 0 K, whether or not that survives to this temperature.", "The force constants were fitted to the forces in 140 randomly displaced supercells, with Born charges found by perturbation theory with r²SCAN.", "The strongest bonds set the cubic forces' share, which says little of a loosely held atom.", "The carriers' medians are weighted by the heat that each mode carries, and that of the free path needn't be the product of the other two. These medians follow whichever modes still carry the heat, so more scattering can raise them.", "Branches are counted from the lowest at each wavevector.", "The phonons' mesh has 1,210 wavevectors, and a listed mode's share of the heat is that of all its equivalent wavevectors together. The modes nearest Γ also stand for the longer waves that the mesh misses, so their shares, and those of the lowest frequencies, depend on the mesh. The four-phonon rates are sampled at random, so the lifetime and share of a mode that is scattered mostly that way can be far off.", "Tunnelling between branches is in the conductivity, and is left out of the shares of the heat and of the medians.", "The grains' walls are taken to scatter every phonon. The values by axis within one grain have the bulk crystal's tunnelling.", "Wavevectors q are in the reciprocal axes of the conventional cell.", "The remaining notes are on the crystal's structure and ground state.", "The gap in r²SCAN is typically 20 to 30% too narrow, by our tests."], "structure": {"cell": {"a": 5.47, "c": 10.183}, "sites": [["Cd", "4a", 0, 0, 0], ["Be", "4b", 0, 0, 0.5], ["S", "8d", 0.3137, 0.25, 0.125]], "relaxed_in": "r²SCAN", "starting_structure": "a calculated one from the Alexandria database"}, "values": {"conductivity_W_per_m_K": 3.9, "conductivity_by_axis_W_per_m_K": {"a": 4.3, "b": 4.3, "c": 3.2}, "isotopically_pure_conductivity_W_per_m_K": 4.0, "conductivity_in_100_nm_grains_W_per_m_K": 2.1, "conductivity_by_axis_within_one_100_nm_grain_W_per_m_K": {"a": 2.3, "b": 2.3, "c": 1.8}, "frequency_below_which_heat_is_carried_in_100_nm_grains_cm-1": {"50%": 52, "90%": 214}, "percent_of_heat_by_the_lowest_three_branches_in_100_nm_grains": 69, "lattice_thermal_diffusivity_mm2_per_s": 1.9, "isochoric_heat_capacity_MJ_per_m3_K": 2.07, "heat_carriers": {"median_free_path_nm": 83, "median_speed_km_per_s": 2.6, "median_lifetime_ps": 26, "percent_of_heat_capacity_that_carries_half_the_heat": 0.28}, "frequency_below_which_heat_is_carried_cm-1": {"50%": 38, "90%": 94}, "percent_of_heat_by_frequency_cm-1": {"0 to 25": 24, "25 to 50": 44, "50 to 75": 16, "75 to 100": 7, "100 to 125": 0, "125 to 150": 0, "150 to 175": 1, "175 to 200": 1, "200 to 225": 2, "over 225": 5}, "percent_of_heat_by_branch": {"1": 33, "2": 23, "3": 28, "4": 2, "5": 4, "6": 2, "7 to 24": 9}, "modes_that_carry_the_most_heat": [{"branch": 3, "at": "q = (1/11, 0, 0)", "equivalent_wavevectors": 4, "frequency_cm-1": 30, "speed_km_per_s": 5.2, "lifetime_ps": 77, "percent_of_heat": 8.6}, {"branch": 1, "at": "q = (1/11, 0, 0)", "equivalent_wavevectors": 4, "frequency_cm-1": 17, "speed_km_per_s": 3.1, "lifetime_ps": 210, "percent_of_heat": 8.2}, {"branch": 3, "at": "q = (1/11, 0, 1/5)", "equivalent_wavevectors": 8, "frequency_cm-1": 45, "speed_km_per_s": 4.6, "lifetime_ps": 27, "percent_of_heat": 4.6}, {"branch": 2, "at": "q = (1/11, 0, 0)", "equivalent_wavevectors": 4, "frequency_cm-1": 18, "speed_km_per_s": 3.0, "lifetime_ps": 110, "percent_of_heat": 4.0}, {"branch": 1, "at": "q = (1/11, 0, 1/5)", "equivalent_wavevectors": 8, "frequency_cm-1": 19, "speed_km_per_s": 2.1, "lifetime_ps": 98, "percent_of_heat": 3.6}, {"branch": 3, "at": "q = (0, 0, 1/5)", "equivalent_wavevectors": 2, "frequency_cm-1": 30, "speed_km_per_s": 4.3, "lifetime_ps": 73, "percent_of_heat": 3.5}, {"branch": 3, "at": "q = (1/11, 1/11, 0)", "equivalent_wavevectors": 4, "frequency_cm-1": 43, "speed_km_per_s": 5.0, "lifetime_ps": 37, "percent_of_heat": 3.4}, {"branch": 1, "at": "q = (1/11, 1/11, 0)", "equivalent_wavevectors": 4, "frequency_cm-1": 20, "speed_km_per_s": 2.5, "lifetime_ps": 120, "percent_of_heat": 2.7}], "heat_capacity_weighted_anharmonic_linewidth_percent_of_frequency": 2.9, "cubic_forces_at_classical_thermal_displacements_percent_of_harmonic": 27, "four_phonon_percent_of_heat_carrying_phonons_scattering": 15, "tunnelling_percent_of_conductivity": 5}, "ground_state": {"method": "r²SCAN", "program": "dft", "energy_above_hull_meV_per_atom": 36, "magnetic_order": "none"}, "notes_on_the_results": {"notes": ["The conductivity would be 18% higher without four-phonon scattering, and unchanged in the relaxation-time approximation.", "Our own correction for the longest sound waves, which phono3py's mesh samples poorly, gives 18% of the conductivity.", "Tunnelling isn't calculated again for the mean values without four-phonon scattering, with one isotope of each element and in grains, but is held at 0.20 W/(m K).", "By the fitted force constants, the lowest optical mode at Γ is 77 cm⁻¹, moving the atoms mostly perpendicular to c, with 85% of its kinetic energy on Cd and 15% on S; and the lowest mode of the waves that double the cell, at q = (1/2, 1/2, 0), is 57 cm⁻¹, with 86% of its kinetic energy on Cd and 14% on S.", "A separate calculation of its harmonic spectrum, by frozen waves, found no imaginary mode at its own wavevectors."]}, "run_times": {"this_property": ["Drawing of randomly displaced supercells: 1 s on 4 vCPUs (AMD EPYC).", "r²SCAN single point, 70 runs: from 7 s (40 atoms, 9 k-points) to 18 s (40 atoms, 24 k-points) on 16 vCPUs, summing to 12 min.", "r²SCAN single point, 74 runs: from 9 s (24 atoms, 12 k-points) to 26 s (32 atoms, 12 k-points) on 4 vCPUs (AMD EPYC), summing to 21 min.", "r²SCAN DFPT permittivity and Born charges with their ground state (8 atoms, 5×5×5 k-mesh, further k-points of its own for the field's response): 11 s on 16 vCPUs (AMD EPYC).", "phono3py and FourPhonon, phonon Boltzmann transport with three-phonon scattering and randomly sampled four-phonon processes, after a fit of force constants to given forces (8 atoms, 1,210 three-phonon q-points): 2.5 min on 16 vCPUs (Intel Xeon).", "Together these used 5.4 vCPU-hours."]}}